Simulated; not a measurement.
{"formula": "Fe3CoAs4", "space_group": "Pm", "property": "electric field gradients and quadrupole couplings", "method": {"name": "r²SCAN", "program": "dft", "known_error": "In our tests on 74 crystals, none a known magnet or with a U, 83 quadrupole couplings lay typically 10% from the measured ones, but small ones can be far off, and in four salts with nearly degenerate d orbitals Fe's Mössbauer splittings were mostly 1.6 to 3 times too large."}, "notes": ["The gradients are for atoms at rest. Vzz is the tensor's principal value of largest size. A coupling is the size of eQVzz/h, for the isotope's tabulated quadrupole moment Q (Stone, IAEA, INDC(NDS)-0833, 2021). A site's number counts its element's sites in the structure's order.", "The gradients are those of the magnetic state, whose order, uneven filling of the orbitals or slight distortion can give a site a gradient or an asymmetry that the structure's symmetry forbids. Where it makes a site's atoms differ, the largest is given. An NQR line leaves out the hyperfine field of that order, which would split it.", "The remaining notes are on the crystal's structure and ground state.", "r²SCAN puts the magnetic metals Cr, Fe and Co too low in energy beside many of their compounds, so one that has been made can seem unstable, most of all where that element is among its competing phases.", "r²SCAN can give a metal moments that are too large, or that the real one lacks, and can choose the wrong order."], "caution": "Some of these results are doubtful; see the notes after them.", "structure": {"cell": {"a": 5.445, "b": 3.389, "c": 6.018, "beta": 90.31}, "sites": [["Fe", "1a", 0, 0, 0], ["Fe", "1a", 0.4984, 0, 0.9036], ["Fe", "1b", 0.0077, 0.5, 0.4068], ["Co", "1b", 0.5054, 0.5, 0.4897], ["As", "1a", 0.3012, 0, 0.2844], ["As", "1a", 0.7902, 0, 0.6192], ["As", "1b", 0.2103, 0.5, 0.773], ["As", "1b", 0.7071, 0.5, 0.1267]], "relaxed_in": "r²SCAN", "starting_structure": "a guess, made by putting other elements into another crystal's structure, and relaxing or resizing it with learned potentials"}, "values": {"sites": {"Fe1": {"Vzz_1e21_V_per_m2": -3.95, "asymmetry": 0.43}, "Fe2": {"Vzz_1e21_V_per_m2": -3.02, "asymmetry": 0.88}, "Fe3": {"Vzz_1e21_V_per_m2": -5.04, "asymmetry": 0.48}, "Co": {"Vzz_1e21_V_per_m2": 0.75, "asymmetry": 0.64, "isotope": "59Co", "quadrupole_coupling_size_MHz": 7.62, "highest_NQR_line_MHz": 1.56}, "As1": {"Vzz_1e21_V_per_m2": -6.94, "asymmetry": 0.88, "Vzz_axis": "at 13° to its shortest bond (to Fe)", "isotope": "75As", "quadrupole_coupling_size_MHz": 52.2, "highest_NQR_line_MHz": 29.3}, "As2": {"Vzz_1e21_V_per_m2": -8.6, "asymmetry": 0.58, "Vzz_axis": "towards a neighbouring Fe", "isotope": "75As", "quadrupole_coupling_size_MHz": 64.7, "highest_NQR_line_MHz": 34.1}, "As3": {"Vzz_1e21_V_per_m2": -5.04, "asymmetry": 0.83, "Vzz_axis": "towards a neighbouring Co", "isotope": "75As", "quadrupole_coupling_size_MHz": 37.9, "highest_NQR_line_MHz": 21.0}, "As4": {"Vzz_1e21_V_per_m2": -8.68, "asymmetry": 0.7, "Vzz_axis": "towards a neighbouring Fe", "isotope": "75As", "quadrupole_coupling_size_MHz": 65.2, "highest_NQR_line_MHz": 35.2}}}, "ground_state": {"method": "r²SCAN", "program": "dft", "energy_above_hull_meV_per_atom": 61, "magnetic_order": "antiferromagnetic", "kind_of_order_is_decided_in_this_method": false}, "notes_on_the_results": {"notes": ["By Löwdin's projections, As1's p orbital along the axis of Vzz holds 1.29 electrons, and the two across it 1.20 each on average; As2's p orbital along the axis of Vzz holds 1.30 electrons, and the two across it 1.19 each on average; As4's p orbital along the axis of Vzz holds 1.31 electrons, and the two across it 1.20 each on average. These counts move charge from anions to cations, so they compare only between sites with like neighbours, and to about 0.03 electron. In our tests an imbalance of under 0.2 electron followed the gradient poorly.", "At Fe1, Fe2, Fe3 and Co, a coarser mesh of k-points may change the gradient by up to a quarter, or by 0.04 × 10²¹ V/m² where it is small.", "Where the asymmetry is near 1, Vzz's sign and axis say little.", "The remaining notes are on the crystal's structure and ground state.", "The magnetic order is undecided, since the lowest states are too close to rank with confidence."]}, "run_times": {"this_property": ["r²SCAN single point with electric field gradients, 2 runs (16 atoms, spin-polarised): 1.7 min (396 k-points) and 3.5 min (864 k-points) on 16 vCPUs (AMD EPYC).", "r²SCAN single point (16 atoms, 396 k-points, spin-polarised): 2.3 min on 16 vCPUs (AMD EPYC).", "Together these used 2.0 vCPU-hours."]}}